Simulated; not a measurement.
{"formula": "Ba2Cu3RhF12", "space_group": "R-3m", "property": "magnetocrystalline anisotropy and orbital moments", "method": {"name": "r²SCAN with spin–orbit coupling, by second variation with a local stand-in for r²SCAN's exchange–correlation kernel in the spins' response", "program": "dft", "known_error": "On 20 ferromagnetic metals in our tests, given their measured structures and orders, it had the measured easy direction for 15 and the anisotropy constant within a factor of two for 10, but another order can reverse its sign."}, "notes": ["These values belong to the calculated collinear order, which may well not be the real one, and another order would have others.", "The finest k-mesh has 1,568 points, with 147 empty bands and a smearing of 0.1 eV.", "An element's sites are numbered as they come in the structure.", "The remaining notes are on the crystal's structure and ground state.", "r²SCAN+U can choose the wrong magnetic order, or give one to a crystal that really has none."], "caution": "The crystal's structure or ground state is in some doubt; see the notes after the results.", "structure": {"cell": {"a": 5.849, "c": 26.5}, "sites": [["Ba", "6c", 0, 0, 0.3835], ["Cu", "9d", 0.5, 0, 0.5], ["Rh", "3a", 0, 0, 0], ["F", "18h", 0.1578, 0.8422, 0.2045], ["F", "18h", 0.1658, 0.8342, 0.9608]], "relaxed_in": "r²SCAN+U (U = 3 eV on Cu)", "starting_structure": "a calculated one from the Alexandria database"}, "values": {"anisotropy_constant_MJ_per_m3": null}, "ground_state": {"method": "r²SCAN+U", "program": "dft", "energy_above_hull_meV_per_atom": 135, "magnetic_order": "ferromagnetic", "kind_of_order_is_decided_in_this_method": false}, "notes_on_the_results": {"notes": ["None of the figures below is given as a value, since it is an oxide or a halide that comes out as a metal, which is often false and then spoils the anisotropy.", "Spin–orbit coupling is added to the collinear state by second variation. In r²SCAN the spin moments within atomic spheres are Cu 0.53, F1 0.08 μB. This calculation leaves out the U, so its moments and gap differ from the ground state's. The net spin moment gives μ₀M = 0.09 T.", "The spins come out lying in the plane at right angles to c. Along c they cost 0.028 meV per magnetic atom more, so K = −0.052 MJ/m³, to within about 0.139 from the k-points and their smearing.", "Orbital moments within atomic spheres, in second variation, with the spins along c and then along a, and positive where parallel to the atom's spin: Cu 0.049 and 0.042; F1 −0.002 and −0.002 μB.", "The remaining notes are on the crystal's structure and ground state.", "The magnetic order is undecided, since the lowest states are too close to rank with confidence.", "The ground state's Fermi level lies less than 0.1 eV above a gap of about 0.8 eV, with 1 electron between them for every 18 atoms, and about 0.4 eV below a gap of about 1.5 eV, with 2 holes between them for every 18 atoms.", "The crystal comes out as a metal with its U, which suits insulators: a U favours moments, and an order of charges or orbitals that would open a gap can be missed."]}, "run_times": {"this_property": ["r²SCAN single point with force-theorem magnetic anisotropy, 2 runs (18 atoms, 196 k-points, spin-polarised): 47 s and 2.5 min (1,568-point k-mesh for the non-self-consistent bands) on 16 vCPUs (AMD EPYC).", "pymatgen, Ewald sums of magnetic dipoles: 1 s on 4 vCPUs (Intel Xeon).", "Together these used 53 vCPU-minutes."]}}